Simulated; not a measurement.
{"formula": "Rb3NaCr2O8", "space_group": "P-3m1", "property": "spin–orbit splittings at the band edges", "method": {"name": "r²SCAN with spin–orbit coupling", "program": "dft", "known_error": "In our tests on 11 semiconductors with no atom heavier than tellurium, r²SCAN's split-off energies were typically 5% under the measured ones (in Carrier and Wei, arXiv:cond-mat/0403409), while its gaps are usually too narrow, and its spin splittings have had only one test against measurement (Sakano et al., arXiv:1205.3005)."}, "notes": ["The bands, and so the gap, were made self-consistent with spin–orbit coupling, with no atom moved.", "The crystal has an inversion, which with time reversal keeps every level twofold, so no band's spins are split.", "The remaining notes are on the crystal's structure and ground state.", "In a chromate or an alkali metal's vanadate, the gap in r²SCAN can be too wide, as four were by 15 to 23% in our tests."], "values": {"r²SCAN_gap_without_the_coupling_eV": 3.36, "r²SCAN_gap_with_the_coupling_eV": 3.36, "valence_top_at": "M", "conduction_bottom_at": "M", "valence_spin_splitting_meV": 0, "valence_spin_splitting_coefficient_α_eV_Å": 0, "conduction_spin_splitting_meV": 0, "conduction_spin_splitting_coefficient_α_eV_Å": 0}, "structure": {"cell": {"a": 5.952, "c": 7.759}, "sites": [["Rb", "1a", 0, 0, 0], ["Rb", "2d", "1/3", "2/3", 0.3324], ["Na", "1b", 0, 0, 0.5], ["Cr", "2d", "1/3", "2/3", 0.767], ["O", "2d", "1/3", "2/3", 0.9758], ["O", "6i", 0.1833, 0.8167, 0.6929]], "relaxed_in": "r²SCAN", "starting_structure": "a calculated one, made by putting other elements into a structure from the Materials Project or the Crystallography Open Database and relaxing it with the learned potential PET-OMat"}, "ground_state": {"method": "r²SCAN", "program": "dft", "energy_above_hull_meV_per_atom": 0, "magnetic_order": "none"}, "notes_on_the_results": {"notes": ["Without the coupling, neither edge is a threefold level that lies clear of the other bands, so no split-off energy is given."]}, "run_times": {"this_property": ["r²SCAN+SOC single point with band energies (14 atoms, 36 k-points, with a search for the band edges over many further k-points): 9 s on 16 vCPUs (AMD EPYC)."]}}